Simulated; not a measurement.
{"formula": "Hf4FeCoP2", "space_group": "Pm", "property": "relaxed structure and formation energy", "method": {"name": "r²SCAN", "program": "dft", "known_error": "On magnetic metals in our tests, it missed measured formation enthalpies by 0.08 eV per atom and volumes by 2% on average. Its competing phases and elements may have used any of our builds. Put on one zero, their energies agreed within 0.13 meV per atom in nine of ten, but about one magnetic run in fifty ended in another state."}, "notes": ["A learned potential took the relaxation's first steps, and DFT finished it. No distortion of lower symmetry was looked for, except any that an order of spins or orbitals brings, so the crystal may be unstable against one.", "The values with spin–orbit coupling rest on a further run, with no atom moved and the spins started along c. All the others leave it out.", "The hull is built from a list of measured and predicted phases of these elements, in the same method. Most of those were relaxed by a learned potential and then loosely by DFT, which in a few left the potential's cell as it was.", "In our tests the cohesive energies of 22 transition metals missed by 0.4 eV per atom on average, and a compound carries its elements' errors in proportion.", "The states at the Fermi level are averaged over about 0.1 eV.", "A label such as Hf1 counts that element's sites, in the structure's order.", "Our list of phases has no other structure of this formula, so none was compared.", "r²SCAN puts the magnetic metals Cr, Fe and Co too low in energy beside many of their compounds, so one that has been made can seem unstable, most of all where that element is among its competing phases. In our tests, the formation energies of CoSb, Co₂P, Zr₂Co, HfCo₂, FeGe, FeSi and Cr₃Si lay about 0.1 to 0.2 eV per atom above measured ones, but those of Pt's alloys with Cr or Fe (CrPt₃, FePt, FePt₃ and Fe₃Pt) lay about as far below.", "r²SCAN can give a metal moments that are too large, or that the real one lacks, and can choose the wrong order."], "values": {"formation_energy_eV_per_atom": -0.849, "energy_above_hull_meV_per_atom": 73, "cohesive_energy_eV_per_atom": 6.05, "band_gap_eV": 0.0, "states_at_fermi_level_per_eV_per_atom": 0.46, "unenhanced_sommerfeld_coefficient_mJ_per_K2_per_mol_of_atoms": 1.09, "density_g_per_cm3": 11.38, "volume_Å3_per_atom": 16.25, "magnetic_order": "antiferromagnetic", "kind_of_order_is_decided_in_this_method": true, "net_moment_μB_per_formula_unit": 0.0, "formation_energy_with_spin_orbit_eV_per_atom": -0.852, "band_gap_with_spin_orbit_eV": 0.0, "states_at_fermi_level_with_spin_orbit_per_eV_per_atom": 0.47, "dimensions_of_bonding": 3, "is_polar": true, "nearest_neighbours_Å": {"Co–P": 2.29, "Fe–P": 2.32, "Hf–Co": 2.62, "Hf–Fe": 2.64}, "neighbours": {"Hf1": "2 Co at 2.62 Å, 2 Fe at 2.70 and 2.93 Å, 3 P (2 at 2.74 and 1 at 2.79 Å) and 9 Hf at 3.23 to 3.62 Å", "Hf2": "2 Co at 2.62 Å, 4 P (2 at 2.72, 1 at 2.73 and 1 at 2.78 Å), 1 Fe at 2.88 Å and 9 Hf at 3.26 to 3.62 Å", "Hf3": "2 Fe at 2.64 Å, 4 P (2 at 2.69, 1 at 2.71 and 1 at 2.83 Å), 1 Co at 2.85 Å and 8 Hf at 3.28 to 3.55 Å", "Hf4": "2 Fe at 2.69 Å, 2 Co at 2.69 and 2.87 Å, 3 P (2 at 2.70 and 1 at 2.88 Å) and 8 Hf at 3.23 to 3.55 Å", "Fe": "2 P at 2.32 Å (100° apart) and 7 Hf at 2.64 to 2.93 Å", "Co": "2 P at 2.29 Å (102° apart) and 7 Hf at 2.62 to 2.87 Å", "P1": "2 Co at 2.29 Å (102° apart) and 7 Hf at 2.69 to 2.79 Å", "P2": "2 Fe at 2.32 Å (100° apart) and 7 Hf at 2.71 to 2.88 Å"}, "shortest_distances_of_other_pairs_Å": {"Fe–Fe": 3.55, "Co–Co": 3.55}, "lowest_mixture_of_other_formulas": [{"formula": "Hf5CoP3", "space_group": "Pnma", "share_of_atoms": 0.703, "formation_energy_eV_per_atom": -1.133, "structure_is_from": "the Materials Project"}, {"formula": "HfFe2", "space_group": "Fd-3m", "share_of_atoms": 0.188, "formation_energy_eV_per_atom": -0.256, "structure_is_from": "the Materials Project"}, {"formula": "HfCo", "space_group": "Pm-3m", "share_of_atoms": 0.062, "formation_energy_eV_per_atom": -0.412, "structure_is_from": "the Materials Project"}, {"formula": "HfCoP", "space_group": "Pnma", "share_of_atoms": 0.047, "formation_energy_eV_per_atom": -1.098, "structure_is_from": "the Materials Project"}], "energy_above_that_mixture_meV_per_atom": 73}, "structure": {"cell": {"a": 5.197, "b": 3.549, "c": 7.46, "beta": 109.1}, "sites": [["Hf", "1a", 0, 0, 0], ["Hf", "1a", 0.476, 0, 0.4796], ["Hf", "1b", 0.0615, 0.5, 0.6356], ["Hf", "1b", 0.5502, 0.5, 0.1332], ["Fe", "1a", 0.4037, 0, 0.847], ["Co", "1b", 0.1339, 0.5, 0.2734], ["P", "1a", 0.9102, 0, 0.3492], ["P", "1b", 0.6382, 0.5, 0.7721]], "relaxed_in": "r²SCAN", "before_relaxation": {"source": "a calculated one from the Open Quantum Materials Database", "space_group": "Pm", "cell": {"a": 5.179, "b": 3.592, "c": 7.37, "beta": 109.55}, "sites": [["Hf", "1a", 0, 0, 0], ["Hf", "1a", 0.4769, 0, 0.4842], ["Hf", "1b", 0.0689, 0.5, 0.6487], ["Hf", "1b", 0.5429, 0.5, 0.1277], ["Fe", "1a", 0.4076, 0, 0.8529], ["Co", "1b", 0.132, 0.5, 0.28], ["P", "1a", 0.9098, 0, 0.3534], ["P", "1b", 0.6354, 0.5, 0.7761]]}}, "notes_on_the_results": {"notes": ["Through their 3 P, Hf1 and Hf4 each share edges with 3 Hf, and corners with 12 Hf (Hf–P–Hf 74 to 153°). Through their 4 P, Hf2 and Hf3 each share edges with 5 Hf, and corners with 14 Hf (Hf–P–Hf 74 to 153°). That count leaves out Fe and Co.", "The formation energy is relative to hcp Hf, ferromagnetic bcc Fe, ferromagnetic fcc Co (lower in r²SCAN than its usual form) and black P (measured enthalpies usually start from red P or else from white P, which lies higher)."]}, "run_times": {"relaxation_and_ground_state": ["The learned potential PET-OMat, first guess at the structure, which DFT may not use (8 atoms): 10 s on 4 vCPUs (AMD EPYC).", "r²SCAN single point, 2 runs (8 atoms): 28 s (336 k-points, light settings) and 34 s (80 k-points, spin-polarised) on 4 vCPUs (AMD EPYC).", "r²SCAN single point, 22 runs (spin-polarised): from 13 s (8 atoms, 378 k-points, light settings) to 2.8 min (32 atoms, 96 k-points, light settings) on 16 vCPUs (AMD EPYC), summing to 17 min.", "r²SCAN relaxation, 3 runs (spin-polarised): from 33 s (8 atoms, 288 k-points, 6 steps) to 74 s (16 atoms, 144 k-points, 6 steps) on 16 vCPUs (AMD EPYC), summing to 2.9 min.", "r²SCAN single point (8 atoms, 288 k-points, spin-polarised, light settings): 73 s on 16 vCPUs (AMD EPYC).", "r²SCAN single point with band energies (16 atoms, 336 k-points, bands at 248 k-points, spin-polarised): 3.0 min on 16 vCPUs (AMD EPYC).", "r²SCAN single point with density of states (16 atoms, 70 k-points, 560-point k-mesh for the density of states, spin-polarised): 73 s on 16 vCPUs (AMD EPYC).", "r²SCAN+SOC single point with density of states (16 atoms, 70 k-points, 560-point k-mesh for the density of states): 4.7 min on 16 vCPUs (AMD EPYC).", "Together these used 8.0 vCPU-hours."]}}